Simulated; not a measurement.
{"formula": "CdAlSbTe", "space_group": "R3m", "property": "quasiparticle band gap", "method": {"name": "G₀W₀ from r²SCAN, without phonons or spin–orbit coupling, but for the values that name the coupling", "program": "dft", "known_error": "In our tests on 16 semiconductors with heavy atoms, none an oxide, G₀W₀ from r²SCAN missed the measured band gap by 0.2 eV on average without spin–orbit coupling, and by 0.13 with it."}, "notes": ["For the gap with spin–orbit coupling, each band edge is moved as the coupling moves it in r²SCAN.", "The DFT code gives the quasiparticle levels, and our own scripts extrapolate them in plane waves and k-points and interpolate them onto a denser mesh of k-points."], "structure": {"cell": {"a": 4.44, "c": 22.177}, "sites": [["Cd", "3a", 0, 0, 0], ["Al", "3a", 0, 0, 0.4946], ["Sb", "3a", 0, 0, 0.1249], ["Te", "3a", 0, 0, 0.614]], "relaxed_in": "r²SCAN+rVV10", "starting_structure": "a calculated one from the Materials Project"}, "values": {"band_gap_eV": 2.0, "gap_type": "direct", "valence_top_at": "Γ", "conduction_bottom_at": "Γ", "least_direct_gap_eV": 2.0, "numerical_error_eV": 0.06, "quasiparticle_weight_at_valence_top": 0.78, "quasiparticle_weight_at_conduction_bottom": 0.79, "gap_between_the_same_states_in_r²SCAN_eV": 1.52, "gap_between_the_same_states_with_bare_exchange_eV": 6.6, "band_gap_with_spin_orbit_eV": 1.77, "least_direct_gap_with_spin_orbit_eV": 1.77}, "ground_state": {"method": "r²SCAN+rVV10", "program": "dft", "energy_above_hull_meV_per_atom": 15, "band_gap_eV": 1.5, "band_gap_with_spin_orbit_eV": 1.27, "magnetic_order": "none"}, "notes_on_the_results": {"notes": ["G₀W₀ starts from r²SCAN without rVV10, whose gap on this structure is 1.52 eV.", "On 108 k-points, with the screening and the empty bands cut off at 100 eV, G₀W₀'s gap is an unconverged 1.99 eV. Extrapolating the mesh, from 49 and 108 points, changes that by +0.02 eV. Extrapolating the basis, by runs with harder PAW files and cutoffs of up to 400 eV on a coarser mesh, and by a remainder that is fitted to higher cutoffs in small cells, changes it by −0.01 eV. The numerical error is about ±0.06 eV, mostly from the basis."]}, "run_times": {"this_property": ["G₀W₀@r²SCAN quasiparticle energies with their ground state, 5 runs (4 atoms): from 3 s (4 k-points, 314 bands, 100 eV screening cutoff) to 55 s (108 k-points, 314 bands, 100 eV screening cutoff) on 4 vCPUs (AMD EPYC), summing to 1.8 min.", "G₀W₀@r²SCAN quasiparticle energies with their ground state (4 atoms, 4 k-points, 2,327 bands, 400 eV screening cutoff): 21 s on 16 vCPUs (AMD EPYC).", "r²SCAN+rVV10 single point with band energies (4 atoms, 75 k-points, bands at 21 k-points): 3 s on 4 vCPUs (AMD EPYC 9R05).", "r²SCAN single point, 2 runs (4 atoms): 2 s (75 k-points) and 7 s (338 k-points) on 4 vCPUs.", "r²SCAN single point with band energies, 2 runs (4 atoms, 75 k-points): 3 s (bands at 3 k-points) and 6 s (bands at 68 k-points) on 4 vCPUs (AMD EPYC).", "r²SCAN+SOC single point with band energies (4 atoms, 75 k-points, with a search for the band edges over many further k-points): 6 s on 16 vCPUs (AMD EPYC).", "Together these used 16 vCPU-minutes."]}}